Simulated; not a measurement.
{"formula": "Pb2Ni(PO4)2", "space_group": "P2_1/c", "property": "orbital make-up of the electronic states", "method": {"name": "r²SCAN+U (U = 2.4 eV on Ni), with Löwdin's projections of the states", "program": "our DFT code", "known_error": "In our tests on eleven compounds of Cr to Ni, VASP's U, which acts on other orbitals than our DFT code's, gave the d states 1 to 9 points more of the valence edge, in one made the lowest empty state another band's, and moved the d states' centre up by up to 0.4 eV and the anion's p down by up to 0.6 in the five where those were compared, while another choice of orbitals often changes a share by 10 to 60% of itself."}, "notes": ["Our DFT code projects the states on free atoms' orbitals, made orthogonal by Löwdin's method, and our own script averages over energy, so counts and shares are approximate.", "A shell's centre is the mean energy of the middle 80% of its filled states, over all its element's atoms, and its marks are the means around their 10% and 90% points. Its count includes its share of the bonds, so a formally empty shell has one too.", "What a shell has below the lowest energy that is counted, as in the 2s bands of N, O and F, is left out, so its count can be short.", "Energies are from the valence-band top, and states are counted down to −12 eV, or −17 for Pb 6s. A shell may have gaps between its marks, so its centre is a mean and needn't be a level. Weight in a distant band can pull a mark far out, and the centre too.", "The U lowers the filled states of the shell that it acts on and raises the empty ones, so these figures depend on its size.", "The shares of the highest filled and the lowest empty state are means over any states that are degenerate with them. Those within 0.3 eV can differ, since a flatter band nearby can outweigh that state.", "The rest of the states lies in shells that aren't named, such as most elements' outer s, or in no orbital, as between the atoms. Most metals' empty p shells aren't projected on, so their neighbours' counts and shares take in part of that weight.", "These states are calculated without spin–orbit coupling, which would split Pb 6p.", "The remaining notes are on the crystal's structure and ground state.", "In our tests on oxides of divalent Mn or Ni, the gap in r²SCAN with a U was mostly too narrow, by up to 1.8 eV.", "With spin–orbit coupling a gap in r²SCAN+U is usually too narrow, so it needn't be nearer the real one than the gap without.", "r²SCAN+U can choose the wrong magnetic order, or give one to a crystal that really has none."], "caution": "The crystal's structure or ground state is in some doubt; see the notes after the results.", "values": {"filled_shells": {"Pb 6s": {"electrons_per_atom": 1.9, "centre_eV": -5.08, "lower_mark_eV": -8.0, "upper_mark_eV": -0.6}, "Pb 6p": {"electrons_per_atom": 0.9, "centre_eV": -3.56, "lower_mark_eV": -6.7, "upper_mark_eV": -1.0}, "Ni 3d": {"electrons_per_atom": 8.2, "centre_eV": -2.31, "lower_mark_eV": -5.0, "upper_mark_eV": -0.6}, "P 3p": {"electrons_per_atom": 1.0, "centre_eV": -5.19, "lower_mark_eV": -6.6, "upper_mark_eV": -2.7}, "O 2p": {"electrons_per_atom": 5.0, "centre_eV": -2.99, "lower_mark_eV": -6.5, "upper_mark_eV": -0.5}}, "shares_within_0.3_eV_of_the_valence_band_top_percent": {"O 2p": 77, "Ni 3d": 12, "Pb 6s": 7, "Pb 6p": 1, "the rest": 2}, "shares_within_0.3_eV_of_the_conduction_band_bottom_percent": {"Ni 3d": 71, "Pb 6p": 14, "O 2p": 8, "P 3p": 1, "the rest": 6}, "shares_of_the_highest_filled_state_percent": {"O 2p": 77, "Ni 3d": 15, "Pb 6s": 5, "Pb 6p": 1, "the rest": 2}, "shares_of_the_lowest_empty_state_percent": {"Pb 6p": 41, "Ni 3d": 39, "O 2p": 6, "P 3p": 1, "Pb 6s": 1, "the rest": 12}}, "structure": {"cell": {"a": 5.295, "b": 15.493, "c": 8.464, "beta": 90.13}, "sites": [["Pb", "4e", 0.2357, 0.2366, 0.3183], ["Pb", "4e", 0.2503, 0.0074, 0.6764], ["Ni", "4e", 0.2846, 0.6353, 0.5202], ["P", "4e", 0.2409, 0.6653, 0.9051], ["P", "4e", 0.2564, 0.074, 0.0766], ["O", "4e", 0.0076, 0.1537, 0.5011], ["O", "4e", 0.0406, 0.1379, 0.1173], ["O", "4e", 0.1664, 0.6821, 0.7309], ["O", "4e", 0.1788, 0.5183, 0.6031], ["O", "4e", 0.3487, 0.0962, 0.9063], ["O", "4e", 0.4009, 0.7417, 0.9655], ["O", "4e", 0.3956, 0.5812, 0.925], ["O", "4e", 0.4897, 0.0968, 0.1831]], "relaxed_in": "r²SCAN+U (U = 2.4 eV on Ni)", "starting_structure": "a measured one from the Crystallography Open Database"}, "ground_state": {"method": "r²SCAN+U", "program": "our DFT code", "energy_above_hull_meV_per_atom": 0, "magnetic_order": "antiferromagnetic"}, "notes_on_the_results": {"notes": ["The remaining notes are on the crystal's structure and ground state.", "The ground state's band edges weren't searched for again with spin–orbit coupling, so its gap with that may be too wide."]}, "run_times": {"this_property": ["Our DFT code, r²SCAN+U single point with density of states (104 atoms, 3×3×3 k-mesh, 168-point k-mesh for the density of states, spin-polarised): 34 min on 16 vCPUs (AMD EPYC)."]}}